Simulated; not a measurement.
{"formula": "LaNiGeN", "space_group": "P4/nmm", "property": "relaxed structure and formation energy", "method": {"name": "r²SCAN", "program": "dft", "known_error": "On magnetic metals in our tests, it missed measured formation enthalpies by 0.08 eV per atom and volumes by 2% on average. Its competing phases and elements may have used any of our builds. Put on one zero, their energies agreed within 0.13 meV per atom in nine of ten, but about one magnetic run in fifty ended in another state."}, "notes": ["A learned potential took the relaxation's first steps, and DFT finished it. No distortion of lower symmetry was looked for, except any that an order of spins or orbitals brings, so the crystal may be unstable against one.", "The hull is built from a list of measured and predicted phases of these elements, in the same method. Most of those were relaxed by a learned potential and then loosely by DFT, which in a few left the potential's cell as it was.", "In our tests the cohesive energies of 22 transition metals missed by 0.4 eV per atom on average, and a compound carries its elements' errors in proportion.", "The states at the Fermi level are averaged over about 0.1 eV.", "Our list of phases has no other structure of this formula, so none was compared."], "caution": "Some of these results are doubtful; see the notes after them.", "structure": {"origin_choice": 2, "cell": {"a": 3.848, "c": 8.658}, "sites": [["La", "2c", 0.25, 0.25, 0.3458], ["Ni", "2a", 0.75, 0.25, 0], ["Ge", "2c", 0.25, 0.25, 0.8482], ["N", "2c", 0.25, 0.25, 0.626]], "relaxed_in": "r²SCAN", "before_relaxation": {"source": "a calculated one, made by putting other elements into a structure from the Materials Project or the Crystallography Open Database and relaxing it with the learned potential PET-OMat", "space_group": "P4/nmm", "origin_choice": 2, "cell": {"a": 3.866, "c": 8.676}, "sites": [["La", "2c", 0.25, 0.25, 0.3467], ["Ni", "2a", 0.75, 0.25, 0], ["Ge", "2c", 0.25, 0.25, 0.8473], ["N", "2c", 0.25, 0.25, 0.6243]]}}, "values": {"formation_energy_eV_per_atom": -0.974, "energy_above_hull_meV_per_atom": 0, "cohesive_energy_eV_per_atom": 5.29, "band_gap_eV": 0.0, "states_at_fermi_level_per_eV_per_atom": 0.34, "unenhanced_sommerfeld_coefficient_mJ_per_K2_per_mol_of_atoms": 0.79, "density_g_per_cm3": 7.36, "volume_Å3_per_atom": 16.03, "magnetic_order": "antiferromagnetic", "kind_of_order_is_decided_in_this_method": false, "net_moment_μB_per_formula_unit": 0.0, "dimensions_of_bonding": 3, "is_polar": false, "nearest_neighbours_Å": {"Ge–N": 1.92, "Ni–Ge": 2.33, "La–N": 2.43}, "neighbours": {"La": "5 N (1 at 2.43 and 4 at 2.73 Å), 4 Ge at 3.20 Å, 4 Ni at 3.56 Å and 8 La (4 at 3.81 and 4 at 3.85 Å)", "Ni": "4 Ge at 2.33 Å and 4 Ni at 2.72 Å", "Ge": "1 N at 1.92 Å, 4 Ni at 2.33 Å and 4 La at 3.20 Å", "N": "1 Ge at 1.92 Å and 5 La (1 at 2.43 and 4 at 2.73 Å) [NGeLa₅ octahedron, uneven bonds, angles 85 to 95°]"}, "shortest_distances_of_other_pairs_Å": {"Ge–Ge": 3.78}, "lowest_mixture_of_other_formulas": [{"formula": "LaNi5Ge3", "space_group": "Cmcm", "share_of_atoms": 0.394, "formation_energy_eV_per_atom": -0.518, "structure_is_from": "Alexandria"}, {"formula": "La5Ge3N9", "space_group": "Aea2", "share_of_atoms": 0.319, "formation_energy_eV_per_atom": -1.076, "structure_is_by_analogy": true}, {"formula": "LaN", "space_group": "I4mm", "share_of_atoms": 0.163, "formation_energy_eV_per_atom": -1.531, "structure_is_from": "our own calculations"}, {"formula": "LaNiGe2", "space_group": "Cmcm", "share_of_atoms": 0.125, "formation_energy_eV_per_atom": -0.809, "structure_is_from": "the Materials Project"}], "energy_above_that_mixture_meV_per_atom": -77}, "notes_on_the_results": {"notes": ["Through its 5 N, La shares edges with 8 La, and corners with 4 La (La–N–La 170°). That count leaves out Ni and Ge.", "The formation energy is relative to double hcp La, ferromagnetic fcc Ni, diamond Ge and N₂ molecules.", "The LaN in the mixture lies 12 meV per atom below a measured form, which is in space group Fm-3m (COD 1537959).", "The relaxed crystal is itself among the listed phases, one from Alexandria.", "The magnetic order is undecided, since the lowest states are too close to rank with confidence. DFT often gives a metal weak moments that the real one lacks, so this one's may not be real."]}, "run_times": {"relaxation_and_ground_state": ["r²SCAN single point, 10 runs: from 6 s (8 atoms, 256 k-points, light settings) to 66 s (8 atoms, 648 k-points, spin-polarised) on 4 vCPUs, summing to 5.0 min.", "r²SCAN single point (16 atoms, 128 k-points, spin-polarised, light settings): 8 s on 16 vCPUs (AMD EPYC).", "r²SCAN relaxation, 2 runs (spin-polarised): 40 s (8 atoms, 294 k-points, 6 steps) and 75 s (16 atoms, 324 k-points, 4 steps) on 4 vCPUs (Intel Xeon).", "r²SCAN single point (8 atoms, 256 k-points, spin-polarised, light settings): 39 s on 4 vCPUs (AMD EPYC 9R45).", "r²SCAN single point with band energies (16 atoms, 324 k-points, bands at 111 k-points, spin-polarised): 26 s on 16 vCPUs (AMD EPYC).", "Together these used 39 vCPU-minutes."]}}